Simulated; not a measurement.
{"formula": "Ta3AsP6O24", "space_group": "R3", "property": "electric field gradients and quadrupole couplings", "method": {"name": "r²SCAN", "program": "dft", "known_error": "In our tests on 74 crystals, 83 quadrupole couplings of various elements lay typically 10% from the measured ones, and within 25% four times in five, though small ones can be far off."}, "notes": ["The gradients are for atoms at rest. Vzz is the tensor's principal value of largest size. A coupling is the size of eQVzz/h, for the isotope's tabulated quadrupole moment Q (Stone, IAEA, INDC(NDS)-0833, 2021). A site's number counts its element's sites in the structure's order.", "Spin–orbit coupling is left out, which can move the gradients at and beside Ta. In our tests it moved some heavy elements' by next to nothing, and Bi's in Bi₂Se₃ by over half.", "The remaining notes are on the crystal's structure and ground state.", "In a wide-gap oxide of Ti, V, Nb, Ta, Mo or W, the gap in r²SCAN is typically 0 to 15% below the measured edge of absorption, by our tests."], "values": {"sites": {"Ta1": {"Vzz_1e21_V_per_m2": 5.84, "asymmetry": 0.0, "isotope": "181Ta", "quadrupole_coupling_size_MHz": 448, "highest_NQR_line_MHz": 96.0}, "Ta2": {"Vzz_1e21_V_per_m2": 5.11, "asymmetry": 0.0, "isotope": "181Ta", "quadrupole_coupling_size_MHz": 391, "highest_NQR_line_MHz": 83.9}, "Ta3": {"Vzz_1e21_V_per_m2": -1.27, "asymmetry": 0.0, "isotope": "181Ta", "quadrupole_coupling_size_MHz": 97.0, "highest_NQR_line_MHz": 20.8}, "As": {"Vzz_1e21_V_per_m2": -2.18, "asymmetry": 0.0, "Vzz_axis": "along c", "isotope": "75As", "quadrupole_coupling_size_MHz": 16.4, "highest_NQR_line_MHz": 8.21}, "P1": {"Vzz_1e21_V_per_m2": -3.9, "asymmetry": 0.25}, "P2": {"Vzz_1e21_V_per_m2": -2.16, "asymmetry": 0.36}, "O1": {"Vzz_1e21_V_per_m2": 9.88, "asymmetry": 0.13, "isotope": "17O", "quadrupole_coupling_size_MHz": 6.12, "highest_NQR_line_MHz": 1.83}, "O2": {"Vzz_1e21_V_per_m2": 10.2, "asymmetry": 0.07, "isotope": "17O", "quadrupole_coupling_size_MHz": 6.31, "highest_NQR_line_MHz": 1.89}, "O3": {"Vzz_1e21_V_per_m2": 9.86, "asymmetry": 0.12, "isotope": "17O", "quadrupole_coupling_size_MHz": 6.1, "highest_NQR_line_MHz": 1.83}, "O4": {"Vzz_1e21_V_per_m2": 9.45, "asymmetry": 0.22, "isotope": "17O", "quadrupole_coupling_size_MHz": 5.85, "highest_NQR_line_MHz": 1.74}, "O5": {"Vzz_1e21_V_per_m2": 9.74, "asymmetry": 0.05, "isotope": "17O", "quadrupole_coupling_size_MHz": 6.03, "highest_NQR_line_MHz": 1.81}, "O6": {"Vzz_1e21_V_per_m2": 9.57, "asymmetry": 0.07, "isotope": "17O", "quadrupole_coupling_size_MHz": 5.93, "highest_NQR_line_MHz": 1.78}, "O7": {"Vzz_1e21_V_per_m2": 10.9, "asymmetry": 0.24, "isotope": "17O", "quadrupole_coupling_size_MHz": 6.76, "highest_NQR_line_MHz": 2.0}, "O8": {"Vzz_1e21_V_per_m2": 9.99, "asymmetry": 0.04, "isotope": "17O", "quadrupole_coupling_size_MHz": 6.18, "highest_NQR_line_MHz": 1.85}}}, "structure": {"cell": {"a": 8.644, "c": 22.398}, "sites": [["Ta", "3a", 0, 0, 0], ["Ta", "3a", 0, 0, 0.215], ["Ta", "3a", 0, 0, 0.4963], ["As", "3a", 0, 0, 0.7104], ["P", "9b", 0.008, 0.2812, 0.1056], ["P", "9b", 0.0532, 0.668, 0.2733], ["O", "9b", 0.0184, 0.1892, 0.1631], ["O", "9b", 0.0213, 0.8257, 0.5492], ["O", "9b", 0.0661, 0.2069, 0.0525], ["O", "9b", 0.0772, 0.2365, 0.7647], ["O", "9b", 0.1468, 0.6751, 0.9289], ["O", "9b", 0.1563, 0.4787, 0.1129], ["O", "9b", 0.1839, 0.735, 0.3245], ["O", "9b", 0.1796, 0.7286, 0.6195]], "relaxed_in": "r²SCAN", "starting_structure": "a guess, made by putting other elements into another crystal's structure, and relaxing or resizing it with learned potentials"}, "ground_state": {"method": "r²SCAN", "program": "dft", "energy_above_hull_meV_per_atom": 0, "magnetic_order": "none"}, "notes_on_the_results": {"notes": ["By Löwdin's projections, As's p orbital along the axis of Vzz holds 0.56 electrons, and the two across it 0.54 each on average. These counts move charge from anions to cations, so they compare only between sites with like neighbours, and to about 0.03 electron. In our tests an imbalance of under 0.2 electron followed the gradient poorly."]}, "run_times": {"this_property": ["r²SCAN single point with electric field gradients (34 atoms, 98 k-points): 20 s on 16 vCPUs (Intel Xeon).", "r²SCAN single point (34 atoms, 98 k-points): 26 s on 16 vCPUs (AMD EPYC).", "Together these used 12 vCPU-minutes."]}}